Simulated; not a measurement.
{"formula": "SrAu4Al8Si", "space_group": "P4mm", "property": "surface energy and work function", "of": {"face": "(0 0 1)", "terminations": ["half a plane of Sr, with Si at 1.19 Å beneath it as cut", "half a plane of Sr, with Au at 1.34 Å beneath it as cut"]}, "method": {"name": "r²SCAN on a slab", "program": "dft", "known_error": "In our r²SCAN tests, work functions were 0.2 eV too low on average and up to 0.7 (37 faces of 16 crystals), and five elements' mean surface energies within 21% of measurement; compounds' are untested."}, "notes": ["The surface stress is rough: in our test on one face of a metal, it went from 0.8 to 1.9 N/m with the mesh and the thickness.", "The cut leaves half of one plane on each side, and a face that ends in a whole plane can have very different values.", "The cut breaks 21.9 Sr–Al (3.46 to 3.55 Å), 10.9 Sr–Au (3.31 Å), 10.9 Sr–Si (3.25 Å) and 5.5 Au–Si (2.53 Å) bonds per nm², for the two new faces together.", "The slab's two sides differ, so its energy and stress are their means, and any pair of numbers is in the order of the terminations.", "The slab is bare and stoichiometric. A learned potential (PET-OMat) chose its cut and starting positions, from which r²SCAN relaxed it, with its middle held. A reconstruction may have been missed, and no other thickness was tried.", "The values leave out spin–orbit coupling."], "values": {"mean_surface_energy_J_per_m2": 1.1, "work_function_eV": [2.33, 2.08], "mean_tensile_surface_stress_averaged_over_directions_N_per_m": 0.8, "outer_atoms_move_out_from_slab_middle_A": [{"Sr": -0.14}, {"Sr": -0.21}]}, "structure": {"cell": {"a": 4.277, "c": 14.438}, "sites": [["Sr", "1a", 0, 0, 0], ["Au", "1a", 0, 0, 0.2874], ["Au", "1a", 0, 0, 0.7009], ["Au", "1b", 0.5, 0.5, 0.4946], ["Au", "1b", 0.5, 0.5, 0.9075], ["Al", "2c", 0.5, 0, 0.1887], ["Al", "2c", 0.5, 0, 0.3915], ["Al", "2c", 0.5, 0, 0.5993], ["Al", "2c", 0.5, 0, 0.8037], ["Si", "1b", 0.5, 0.5, 0.0827]], "relaxed_in": "r²SCAN", "starting_structure": "a calculated one, made by putting other elements into a structure from the Materials Project or the Crystallography Open Database and relaxing it with the learned potential PET-OMat", "slab": {"atoms": 28, "thickness_A": 14.4, "surface_cell": {"a": 6.05, "b": 6.05, "gamma": 90.0}}}, "ground_state": {"method": "r²SCAN", "program": "dft", "energy_above_hull_meV_per_atom": 13, "magnetic_order": "none"}, "notes_on_the_results": {"notes": ["Another cut of this face gives 1.13 J/m², as the mean of its two sides.", "The remaining notes are on the crystal's structure and ground state.", "The crystal lies 13 meV per atom above another structure of this formula, one built by analogy with a form of SmAu₄Al₈Si, in space group I4/mmm."]}, "run_times": {"this_property": ["The learned potential PET-OMat, first guess at the structure, which DFT may not use (14 atoms): 7 s on 4 vCPUs (Intel Xeon).", "The learned potential PET-OMat, screening and relaxations of candidate slabs, 3 runs (at most 112 atoms): from 47 s (1 face) to 5.7 min (14 faces) on 16 vCPUs (AMD EPYC), summing to 9.4 min.", "r²SCAN relaxation in a fixed cell, 5 runs (cell with vacuum): from 19 s (14 atoms, 81 k-points, 5 steps) to 3.8 min (112 atoms, 9 k-points, 5 steps) on 16 vCPUs, summing to 8.1 min.", "r²SCAN single point, 9 runs: from 13 s (14 atoms, 845 k-points) to 5.9 min (112 atoms, 26 k-points, cell with vacuum) on 16 vCPUs (AMD EPYC), summing to 13 min.", "r²SCAN single point (14 atoms, 169 k-points, cell with vacuum): 22 s on 4 vCPUs (AMD EPYC).", "Together these used 8.2 vCPU-hours.", "These runs were for 5 cuts of its faces together."]}}